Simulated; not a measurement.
{"formula": "Li5BiO5", "space_group": "C2/m", "property": "lattice thermal conductivity", "of": {"temperature_K": 300}, "method": {"name": "harmonic phonons by finite displacements in r²SCAN", "program": "Our DFT code for the forces and phonopy 4.13 for the interpolation, with our own scripts for the force constants and sums", "known_error": "In our tests of r²SCAN, 11 of 136 crystals with a measured structure had an imaginary mode, and in 7 crystals whose lowest mode was at 20i to 73i cm⁻¹, VASP's lay within 9 cm⁻¹ of it."}, "notes": ["Wavevectors q are in the reciprocal axes of the conventional cell.", "The vibrations are calculated without spin–orbit coupling, which can shift them with such heavy atoms.", "The remaining notes are on the crystal's structure and ground state.", "The gap in r²SCAN is typically 20 to 30% too narrow, by our tests."], "caution": "Some of these results are doubtful; see the notes after them.", "structure": {"cell": {"a": 9.83, "b": 4.196, "c": 5.944, "beta": 109.45}, "sites": [["Li", "2a", 0, 0, 0], ["Li", "4i", 0.2878, 0, 0.1564], ["Li", "4i", 0.3111, 0, 0.64], ["Bi", "2c", 0, 0, 0.5], ["O", "2d", 0, 0.5, 0.5], ["O", "4i", 0.1492, 0, 0.3212], ["O", "4i", 0.1642, 0, 0.8259]], "relaxed_in": "r²SCAN", "starting_structure": "a calculated one from the Materials Project"}, "values": {"conductivity_W_per_m_K": null}, "ground_state": {"method": "r²SCAN", "program": "our DFT code", "energy_above_hull_meV_per_atom": 0, "magnetic_order": "none"}, "notes_on_the_results": {"notes": ["No conductivity was calculated, since the Boltzmann equation needs every phonon to be real.", "There are imaginary modes at 2 of the 6 wavevectors that were calculated. The lowest calculated mode is 106i cm⁻¹ at q = (1/2, 1/2, 1/2). It has 94% of its kinetic energy on O. O moves furthest. So the crystal would distort at 0 K, unless zero-point motion prevents it. Heat can make such a structure stable, which harmonic phonons can't show.", "The remaining notes are on the crystal's structure and ground state.", "The crystal's relaxation began in space group Cm with 11 atoms in the primitive cell, and ended within 0.03 Å of the higher symmetry of space group C2/m."]}, "run_times": {"this_property": ["Our DFT code, r²SCAN single point, 31 runs (11 atoms, 192 k-points): 12 to 26 s each on 4 vCPUs (AMD EPYC), summing to 8.6 min.", "Our DFT code, r²SCAN single point, 74 runs (22 atoms, 96 k-points): 8 to 15 s each on 16 vCPUs (AMD EPYC), summing to 13 min.", "Our DFT code, r²SCAN DFPT permittivity and Born charges with their ground state (11 atoms, 135 k-points, further k-points of its own for the field's response): 11 s on 16 vCPUs (AMD EPYC).", "phonopy, phonon spectrum and thermal properties from given force constants (11 atoms): 7 s on 4 vCPUs (AMD EPYC).", "phonopy, phonon density of states from given force constants (11 atoms): 4 s on 4 vCPUs (AMD EPYC).", "Together these used 4.1 vCPU-hours."]}}